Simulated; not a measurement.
{"formula": "Zr2Pt2GaBi", "space_group": "I-42d", "property": "surface energy and band edges", "of": {"face": "(1 0 1)", "terminations": ["Pt, with ZrBi at 0.73 Å beneath it as cut", "ZrBi, with Pt at 0.78 Å beneath it as cut"]}, "method": {"name": "r²SCAN on a slab, with HSE06 for the band edges that are marked so", "program": "dft", "known_error": "In our tests on ten faces, ionisation energies were on average 0.4 eV off in HSE06 and 0.8 in r²SCAN, and up to 1.1 and 1.7 too low (MgO), and seven faces' affinities 0.3 and 0.4 eV off on average, and up to 0.9 and 1.2; the surface energy is untested."}, "notes": ["The band edges are the crystal's own, and leave out the face's states in the gap, which either side may hold.", "The cut breaks 8.9 Zr–Bi (3.18 to 3.24 Å), 8.9 Zr–Pt (2.65 to 2.85 Å), 6.7 Pt–Bi (2.81 Å), 4.4 Zr–Ga (3.18 Å) and 2.2 Pt–Ga (2.69 Å) bonds per nm², for the two new faces together.", "The slab's two sides differ, so its energy and stress are their means, and any pair of numbers is in the order of the terminations.", "The slab is bare and stoichiometric. A learned potential (PET-OMat) chose its cut and starting positions, from which r²SCAN relaxed it, with its middle held. A reconstruction may have been missed.", "The remaining notes are on the crystal's structure and ground state.", "In an intermetallic compound, boride, carbide or silicide of a transition metal, the gap in r²SCAN can be too wide as well as too narrow.", "With spin–orbit coupling a gap in r²SCAN is usually too narrow, so it needn't be nearer the real one than the gap without."], "caution": "Some of these results are doubtful; see the notes after them.", "values": {"mean_surface_energy_J_per_m2": 1.61, "ionisation_energy_eV": [4.43, 4.26], "electron_affinity_eV": [3.34, 3.17], "ionisation_energy_hse06_eV": [4.47, 4.34], "electron_affinity_hse06_eV": [3.22, 3.08], "filled_surface_states_above_valence_top_eV": 0.27, "empty_surface_states_below_conduction_bottom_eV": 0.54, "mean_tensile_surface_stress_averaged_over_directions_N_per_m": 1.9, "outer_atoms_move_out_from_slab_middle_A": [{"Pt": -0.32}, {"Zr": -0.31, "Bi": 0.18}]}, "structure": {"cell": {"a": 6.359, "c": 12.672}, "sites": [["Zr", "8c", 0, 0, 0.2442], ["Pt", "8d", 0.2343, 0.25, 0.125], ["Ga", "4a", 0, 0, 0], ["Bi", "4b", 0, 0, 0.5]], "relaxed_in": "r²SCAN", "starting_structure": "a calculated one from the Open Quantum Materials Database", "slab": {"atoms": 36, "thickness_A": 17.1, "surface_cell": {"a": 6.36, "b": 7.77, "gamma": 114.2}}}, "ground_state": {"method": "r²SCAN", "program": "dft", "energy_above_hull_meV_per_atom": 0, "magnetic_order": "none"}, "notes_on_the_results": {"notes": ["The slab has a gap of at most 0.3 eV, because its faces have states of their own or charge passes between them. Moments or a larger reconstruction could widen the gap and lower the energy.", "The values leave out spin–orbit coupling, which takes the crystal's gap from 1.08 to 0.94 eV, and can move both band edges.", "Another cut of this face gives 1.61 J/m²."]}, "run_times": {"this_property": ["The learned potential PET-OMat, first guess at the structure, which DFT may not use (12 atoms): 7 s on 4 vCPUs (Intel Xeon).", "The learned potential PET-OMat, screening and relaxations of candidate slabs, 3 runs (at most 128 atoms): from 49 s (1 face) to 5.5 min (12 faces) on 16 vCPUs (AMD EPYC), summing to 7.3 min.", "r²SCAN single point, 19 runs: from 26 s (48 atoms, 6 k-points, cell with vacuum) to 4.1 min (36 atoms, 81 k-points, cell with vacuum) on 16 vCPUs, summing to 26 min.", "r²SCAN single point, 9 runs: from 17 s (12 atoms, 4×4×4 k-mesh) to 1.9 min (24 atoms, 60 k-points) on 4 vCPUs (Intel Xeon), summing to 7.9 min.", "r²SCAN relaxation in a fixed cell, 12 runs (cell with vacuum): from 24 s (24 atoms, 9 k-points, 5 steps) to 6.1 min (60 atoms, 25 k-points, 4 steps) on 16 vCPUs, summing to 17 min.", "HSE06 single point with band energies (12 atoms, 75 k-points, bands at 1 k-point): 47 s on 16 vCPUs (Intel Xeon).", "r²SCAN single point with band energies, 2 runs (12 atoms, bands at 1 k-point): 13 s (32 k-points) and 17 s (75 k-points) on 4 vCPUs (Intel Xeon).", "r²SCAN single point with band energies, 3 runs (cell with vacuum): from 1.7 min (36 atoms, 25 k-points, bands at 16 k-points) to 2.9 min (72 atoms, 10 k-points, bands at 14 k-points) on 16 vCPUs (Intel Xeon), summing to 6.5 min.", "HSE06 single point, 5 runs (cell with vacuum): from 92 s (24 atoms, 9 k-points) to 9.9 min (48 atoms, 6 k-points) on 16 vCPUs (Intel Xeon), summing to 20 min.", "Together these used 21 vCPU-hours.", "These runs were for 5 cuts of its faces together."]}}